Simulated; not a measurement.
{"formula": "ZnTiF6", "space_group": "R-3", "property": "point defect", "of": {"defect": "Al on Ti's site"}, "method": {"name": "DD-RSH-CAM supercell at one k-point, with the atoms held where r²SCAN left them after a search in PBEsol, and corrected for its size", "program": "VASP 6.6.1, with our DFT code for the band gap and the permittivities, and pydefect 0.10.1 for the correction", "known_error": "Four deep acceptors' levels were 0.4 to 1.2 eV deeper than measured."}, "notes": ["Charges from +1 to −1 were calculated, in a supercell of 64 atoms whose images lie 10.3 Å apart. There, at one mean-value k-point, away from Γ, VASP relaxed ten defect structures with PBEsol, and then, with r²SCAN, the best at each charge that the defect held. A relaxation stops, often at its first step in the second functional, once it is predicted to gain under 4 meV more in the first or 8 meV in the second, and that gain is counted. One that runs out of steps may have up to 50 meV left. The size correction (after Kumagai and Oba) uses a static permittivity of 8.3 to 9.2 by axis.", "VASP then ran DD-RSH-CAM on four of the defect's structures and on the perfect cell, with the atoms held. Those are the states that were stable in r²SCAN or might become so, and the hybrid hasn't tested any other charge. The valence-band top is the perfect cell's highest level, moved by r²SCAN's step from its k-point to the true top, and the gap of 10.7 eV is DD-RSH-CAM's by our DFT code. DD-RSH-CAM's share of exact exchange falls from 100% at short range to 39% at long range, which is the inverse of the crystal's electronic permittivity, and is half way between at 0.3 Å. Where a band edge is made of d levels whose shell isn't full, DD-RSH-CAM's gap can be far too wide: by 1 to 3 eV in the monoxides from MnO to NiO (Liu et al., 2020, J. Phys.: Condens. Matter 32, 015502). In our tests it is 0.7 eV too wide in TiO₂, whose shell is empty, and in LiCoO₂, whose cobalt has no moment, it is 6.5 eV where HSE06 gives 4.2.", "This Al has no valence electron left to give once the defect's charge is −1, so at +1 the further holes are on the host's atoms. Only the nearest neighbours are listed, so longer bonds may be left out.", "The remaining notes are on the crystal's structure and ground state.", "The gap of a halide in r²SCAN is typically 25 to 35% too narrow, by our tests."], "caution": "Some of these results are doubtful; see the notes after them.", "structure": {"cell": {"a": 5.147, "c": 13.513}, "sites": [["Zn", "3a", 0, 0, 0], ["Ti", "3b", 0, 0, 0.5], ["F", "18f", 0.0135, 0.4004, 0.2468]], "relaxed_in": "r²SCAN", "starting_structure": "a calculated one from the Materials Project"}, "values": {"host_band_gap_eV": 10.75, "stable_charges": [1, 0, -1], "further_charges_may_be_stable": true, "transition_levels": [{"charges": "+1/0", "above_valence_band_eV": 3.23, "below_conduction_band_eV": 7.52}, {"charges": "0/-1", "above_valence_band_eV": 4.0, "below_conduction_band_eV": 6.74}]}, "ground_state": {"method": "r²SCAN", "program": "our DFT code", "energy_above_hull_meV_per_atom": 0, "magnetic_order": "none"}, "notes_on_the_results": {"notes": ["As the Fermi level rises through the gap, the defect's charge goes from +1 to 0, then −1. (+1/0) lies 3.23 eV above the valence-band top and 7.52 eV below the conduction-band bottom. (0/−1) lies 4.00 eV above the valence-band top and 6.74 eV below the conduction-band bottom.", "Counting from the valence-band top, the study from r²SCAN's energies, in HSE06's gap of 6.5 eV, has (0/−1) at 2.31 eV. That puts (0/−1) 4.23 eV below HSE06's conduction-band bottom. That study's energy at a charge of 0 isn't plain r²SCAN's, whose self-interaction tends to spread a carrier. The trapped hole's energy is taken from its orbital, as calculated in the same structure without that carrier.", "At a charge of −1, it has 6 F at 1.82 Å, where Ti had 6 F at 1.87 Å. At a charge of 0, with one unpaired electron and 98% of the atoms' spin on two F, it has 6 F at 1.75 to 1.88 Å, where Ti had 6 F at 1.87 Å. At a charge of +1, it has 4 F at 1.69 to 1.72 Å, where Ti had 6 F at 1.87 Å (of which 2 F are now 2.46 to 2.62 Å away), and lies 0.7 Å off the site, and 2 F atoms have moved 0.6 to 0.8 Å off their sites, and two F have formed a bond of 1.42 Å.", "At a charge of +1, DD-RSH-CAM leaves a force of 2.7 eV/Å, net of any in the perfect cell, on an atom, so that state might gain up to some tenths of an eV by relaxing. With self-interaction taken out, the study in r²SCAN traps a hole 2.31 eV from the valence-band top, at a charge of 0. Methods can differ by half an eV or more on such a carrier, even on one structure.", "No starting structure put a second hole into the first one's distortion, so a state with two may lie lower than any here, which would deepen its level or add one.", "In the study in r²SCAN, the last hole at a charge of +1 is bound hardly more deeply, if at all, than one that traps itself in the perfect crystal, which gains 1.22 eV with its self-interaction avoided. So it may belong or pass to the host, and that charge may not be stable.", "The remaining notes are on the crystal's structure and ground state.", "An estimate puts this formula's other structure higher. It rests on a stored DFT result in ABINIT's r²SCAN, shifted by a fit to the scale of our DFT code's r²SCAN. Only the shift depends on a structure that a learned potential relaxed."]}, "run_times": {"this_property": ["Our DFT code, r²SCAN DFPT permittivity and Born charges with their ground state (8 atoms, 98 k-points, further k-points of its own for the field's response): 8 s on 16 vCPUs (AMD EPYC).", "Our DFT code, RPA@r²SCAN dielectric matrix at one q-point with its ground state (8 atoms, 9 k-points, 928 empty bands, 150 eV screening cutoff): 9 s on 16 vCPUs (Intel Xeon).", "Our DFT code, DD-RSH-CAM single point (8 atoms, 4×4×4 k-mesh): 13 s on 16 vCPUs (Intel Xeon).", "Our DFT code, r²SCAN single point (8 atoms, 98 k-points): 4 s on 4 vCPUs (AMD EPYC).", "Our DFT code, HSE06 single point (8 atoms, 4×4×4 k-mesh): 8 s on 16 vCPUs (AMD EPYC).", "Our DFT code, r²SCAN single point with band energies (8 atoms, 6×6×6 k-mesh, bands at 4 k-points): 6 s on 4 vCPUs (Intel Xeon).", "Our DFT code, r²SCAN DFPT Γ-point phonons, permittivity and Born charges with their ground state (8 atoms, 98 k-points, further k-points of its own for the field's response): 15 s on 16 vCPUs (AMD EPYC).", "pydefect, finite-size charge corrections, 18 runs: 2 to 3 s each on 4 vCPUs, summing to 43 s.", "Its runs, timed or not, include those on the perfect crystal, and the semilocal search for the defect's structures."]}}